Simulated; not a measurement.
{"formula": "InB5O8(OH)2", "space_group": "C2", "property": "surface energy and band edges", "of": {"face": "(0 2 1)", "terminations": ["H, with BO at 0.10 Å beneath it as cut", "BO, with H at 0.26 Å and O at 0.55 Å beneath it as cut"]}, "method": {"name": "r²SCAN on a slab", "program": "dft"}, "notes": ["The slab's two sides differ, so its energy and stress are their means, and any pair of numbers is in the order of the terminations.", "The slab is bare and stoichiometric. A learned potential (PET-OMat) chose its cut.", "The remaining notes are on the crystal's structure and ground state.", "The gap in r²SCAN is typically 20 to 30% too narrow, by our tests."], "caution": "Some of these results are doubtful; see the notes after them.", "values": {"mean_surface_energy_J_per_m2": null, "ionisation_energy_eV": null, "electron_affinity_eV": null}, "structure": {"cell": {"a": 4.377, "b": 7.856, "c": 8.594, "beta": 104}, "sites": [["In", "2a", 0, 0.0009, 0], ["H", "4c", 0.2197, 0.4819, 0.4248], ["B", "2b", 0, 0.7451, 0.5], ["B", "4c", 0.0966, 0.6725, 0.2246], ["B", "4c", 0.1129, 0.343, 0.22], ["O", "4c", 0.1403, 0.646, 0.3953], ["O", "4c", 0.1831, 0.5116, 0.1558], ["O", "4c", 0.2289, 0.3207, 0.819], ["O", "4c", 0.2395, 0.7075, 0.8501], ["O", "4c", 0.2466, 0.8525, 0.6037]], "relaxed_in": "r²SCAN", "starting_structure": "a calculated one from the Materials Cloud three-dimensional crystals database, as copied in the data set Massive Atomic Diversity", "slab": {"atoms": 90, "thickness_A": 17.8, "surface_cell": {"a": 4.38, "b": 9.22, "gamma": 90.7}}}, "ground_state": {"method": "r²SCAN", "program": "dft", "energy_above_hull_meV_per_atom": 0, "magnetic_order": "none"}, "notes_on_the_results": {"notes": ["As cut, the slab has an electric field inside, from a polar cut or from charge that passes between its sides, and it wasn't relaxed. Another termination of this face needn't have one. Such a field tilts a slab's levels, and makes its energy depend on its thickness. So its figures are unreliable, and none is given as a value.", "The cut breaks 5.0 B–O (1.48 to 1.50 Å), 5.0 H–O (1.06 to 1.34 Å) and 5.0 In–O (2.21 to 2.22 Å) bonds per nm², for the two new faces together."], "on_the_method": {"known_error": "None applies, since it gives no value."}}, "run_times": {"this_property": ["The learned potential PET-OMat, first guess at the structure, which DFT may not use (18 atoms): 14 s on 4 vCPUs (AMD EPYC).", "The learned potential PET-OMat, screening and relaxations of candidate slabs, 7 runs: from 3.3 min (at most 128 atoms, 1 face) to 19 min (at most 128 atoms, 12 faces) on 16 vCPUs (AMD EPYC), summing to 55 min.", "r²SCAN single point, 24 runs: from 11 s (36 atoms, 63 k-points) to 5.0 min (144 atoms, 52 k-points, cell with vacuum) on 16 vCPUs, summing to 37 min.", "r²SCAN single point, 6 runs (18 atoms): from 10 s to 17 s (both of those: 105 k-points) on 4 vCPUs (AMD EPYC), summing to 85 s.", "r²SCAN single point with band energies, 2 runs (18 atoms, bands at 1 k-point): 7 s (45 k-points) and 8 s (54 k-points) on 4 vCPUs (AMD EPYC).", "HSE06 single point with band energies (18 atoms, 45 k-points, bands at 4 k-points): 17 s on 16 vCPUs (AMD EPYC).", "Together these used 25 vCPU-hours.", "These runs were for 9 cuts of its faces together."]}}